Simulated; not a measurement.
{"formula": "FeSi2", "space_group": "Cmce", "property": "phonon spectrum", "method": {"name": "harmonic phonons by finite displacements in r²SCAN", "program": "The DFT code for the forces and phonopy 4.13 for the interpolation, with our own scripts for the force constants and sums", "known_error": "In our tests of r²SCAN on insulators without moments, the highest optical frequency at Γ, without any longitudinal shift, was typically 1.3% from the measured one (91 crystals) and the entropy at 298 K 1.2% (62), with nine in ten within about 6 and 4%, but one soft polar mode was 30% too low."}, "notes": ["The force constants are from frozen waves at 6 distinct wavevectors, on a superlattice that is at least 12 Å across.", "The LO–TO splitting is from Born charges and ε∞ found by perturbation theory with r²SCAN.", "The sums over the modes are given whether or not the crystal survives to each temperature, and leave out anharmonicity and thermal expansion.", "An instability between the calculated wavevectors could be missed, as could a weak one to a uniform strain.", "The Debye temperature is that of a Debye spectrum with the same mean frequency, and can lie far from the usual one, which rests on the sound waves.", "The dispersion's lines are in the reciprocal axes of the conventional cell, and run from Γ up to the wave that doubles the primitive cell. A point with * is interpolated, which is least sure for the lowest branches, and can make a real mode imaginary. At ζ = 0 the longitudinal modes have their shift for that direction.", "Wavevectors q are in the reciprocal axes of the conventional cell.", "The remaining notes are on the crystal's structure and ground state.", "In an intermetallic compound, boride, carbide or silicide of a transition metal, the gap in r²SCAN can be too wide as well as too narrow."], "values": {"has_imaginary_modes": false, "highest_frequency_cm-1": 526, "optical_frequencies_at_gamma_cm-1": [191, 192, 197, 208, 208, 213, 219, 221, 242, 245, 250, 258, 262, 264, 266, 267, 271, 275, 281, 293, 294, 303, 304, 308, 310, 312, 313, 319, 327, 330, 332, 337, 339, 345, 354, 358, 361, 362, 362, 364, 369, 371, 372, 376, 387, 391, 393, 394, 396, 406, 409, 409, 409, 425, 431, 435, 436, 445, 449, 454, 455, 461, 469, 472, 474, 475, 492, 505, 526], "frequencies_at_zone_boundary_cm-1": {"q = (0, 0, 1/2)": [109, 109, 115, 115, 182, 182, 214, 214, 234, 234, 237, 237, 247, 247, 248, 248, 253, 253, 269, 269, 290, 290, 299, 299, 300, 300, 304, 304, 318, 318, 321, 321, 324, 324, 342, 342, 346, 346, 353, 353, 362, 362, 367, 367, 381, 381, 391, 391, 391, 391, 391, 391, 415, 415, 423, 423, 432, 432, 438, 438, 439, 439, 450, 450, 467, 467, 487, 487, 498, 498, 518, 518], "q = (1/2, 1/2, 0)": [134, 134, 141, 141, 215, 215, 219, 219, 228, 228, 231, 231, 239, 239, 248, 248, 258, 258, 272, 272, 282, 282, 294, 294, 298, 298, 306, 306, 308, 308, 316, 316, 323, 323, 324, 324, 331, 331, 345, 345, 353, 353, 370, 370, 385, 385, 393, 393, 394, 394, 402, 402, 405, 405, 424, 424, 428, 428, 438, 438, 448, 448, 466, 466, 478, 478, 484, 484, 497, 497, 506, 506], "q = (1, 0, 0)": [156, 161, 164, 168, 201, 203, 203, 206, 212, 213, 216, 221, 228, 241, 242, 243, 256, 258, 262, 263, 271, 273, 279, 289, 290, 306, 308, 308, 310, 313, 328, 328, 329, 331, 334, 337, 341, 348, 349, 352, 353, 356, 365, 371, 376, 381, 385, 391, 395, 402, 407, 409, 411, 417, 417, 424, 433, 433, 433, 435, 440, 452, 456, 459, 466, 471, 480, 487, 490, 500, 507, 514], "q = (1/2, 1/2, 1/2)": [168, 168, 174, 174, 177, 177, 186, 186, 239, 239, 241, 241, 250, 250, 254, 254, 264, 264, 268, 268, 278, 278, 282, 282, 284, 284, 311, 311, 316, 316, 317, 317, 321, 321, 333, 333, 339, 339, 342, 342, 358, 358, 360, 360, 373, 373, 377, 377, 392, 392, 402, 402, 414, 414, 422, 422, 432, 432, 433, 433, 453, 453, 466, 466, 480, 480, 492, 492, 496, 496, 506, 506], "q = (1, 0, 1/2)": [177, 177, 184, 184, 191, 191, 199, 199, 213, 213, 219, 219, 232, 232, 242, 242, 266, 266, 274, 274, 279, 279, 286, 286, 298, 298, 302, 302, 306, 306, 308, 308, 323, 323, 333, 333, 342, 342, 354, 354, 358, 358, 372, 372, 382, 382, 387, 387, 398, 398, 410, 410, 415, 415, 420, 420, 420, 420, 436, 436, 454, 454, 456, 456, 466, 466, 482, 482, 498, 498, 514, 514]}, "dispersion_cm-1": {"(ζ, 0, 0)": {"ζ = 0": [0, 0, 0, 191, 192, 197, 208, 208, 213, 219, 221, 242, 245, 250, 258, 262, 264, 266, 267, 271, 275, 290, 293, 294, 303, 303, 308, 309, 312, 313, 319, 327, 332, 337, 339, 345, 354, 356, 358, 361, 362, 364, 369, 371, 372, 374, 387, 391, 393, 394, 396, 406, 409, 409, 409, 425, 431, 435, 436, 445, 449, 449, 454, 455, 461, 469, 472, 474, 475, 492, 505, 526], "ζ = 1/2*": [87, 89, 140, 196, 204, 205, 211, 212, 215, 218, 220, 223, 231, 239, 257, 259, 262, 269, 271, 277, 283, 284, 286, 287, 296, 298, 301, 307, 313, 313, 318, 320, 321, 331, 331, 333, 341, 342, 343, 346, 356, 356, 362, 372, 378, 378, 379, 398, 400, 400, 410, 410, 413, 414, 417, 420, 427, 437, 445, 449, 452, 455, 456, 457, 465, 465, 477, 480, 486, 498, 500, 515], "ζ = 1": [156, 161, 164, 168, 201, 203, 203, 206, 212, 213, 216, 221, 228, 241, 242, 243, 256, 258, 262, 263, 271, 273, 279, 289, 290, 306, 308, 308, 310, 313, 328, 328, 329, 331, 334, 337, 341, 348, 349, 352, 353, 356, 365, 371, 376, 381, 385, 391, 395, 402, 407, 409, 411, 417, 417, 424, 433, 433, 433, 435, 440, 452, 456, 459, 466, 471, 480, 487, 490, 500, 507, 514]}, "(0, ζ, 0)": {"ζ = 0": [0, 0, 0, 191, 192, 197, 208, 208, 213, 219, 221, 242, 245, 250, 258, 262, 264, 266, 267, 271, 275, 281, 293, 294, 303, 303, 308, 309, 312, 316, 319, 327, 330, 332, 337, 345, 354, 358, 360, 361, 362, 364, 367, 371, 372, 375, 387, 391, 393, 394, 396, 406, 406, 409, 409, 409, 425, 431, 435, 436, 445, 449, 455, 461, 469, 472, 474, 475, 492, 503, 516, 526], "ζ = 1/2*": [108, 117, 179, 180, 184, 196, 202, 208, 214, 223, 227, 230, 231, 243, 243, 246, 268, 269, 272, 283, 285, 285, 286, 294, 297, 298, 300, 303, 311, 314, 315, 316, 325, 328, 329, 332, 335, 339, 353, 354, 355, 373, 374, 376, 379, 380, 386, 388, 396, 396, 402, 403, 406, 406, 412, 415, 430, 432, 438, 439, 448, 452, 453, 453, 472, 474, 476, 483, 501, 506, 508, 519], "ζ = 1": [156, 161, 164, 168, 201, 203, 203, 206, 212, 213, 216, 221, 228, 241, 242, 243, 256, 258, 262, 263, 271, 273, 279, 289, 290, 306, 308, 308, 310, 313, 328, 328, 329, 331, 334, 337, 341, 348, 349, 352, 353, 356, 365, 371, 376, 381, 385, 391, 395, 402, 407, 409, 411, 417, 417, 424, 433, 433, 433, 435, 440, 452, 456, 459, 466, 471, 480, 487, 490, 500, 507, 514]}, "(0, 0, ζ)": {"ζ = 0": [0, 0, 0, 191, 192, 197, 208, 208, 213, 219, 221, 242, 245, 250, 258, 262, 264, 266, 267, 271, 275, 281, 294, 298, 303, 303, 308, 311, 312, 313, 327, 330, 332, 337, 339, 340, 345, 354, 358, 361, 362, 362, 364, 369, 372, 375, 385, 391, 393, 394, 396, 403, 406, 409, 409, 425, 427, 431, 435, 436, 445, 449, 454, 461, 469, 472, 474, 475, 492, 505, 507, 526], "ζ = 1/4*": [56, 59, 95, 156, 168, 199, 212, 224, 225, 226, 241, 241, 247, 248, 251, 257, 258, 259, 264, 272, 278, 279, 286, 295, 303, 306, 308, 312, 316, 320, 327, 328, 328, 328, 339, 339, 342, 344, 359, 361, 362, 363, 366, 368, 372, 383, 387, 390, 392, 393, 394, 396, 410, 414, 418, 424, 428, 431, 434, 436, 442, 447, 451, 456, 469, 469, 477, 485, 491, 505, 510, 524], "ζ = 1/2": [109, 109, 115, 115, 182, 182, 214, 214, 234, 234, 237, 237, 247, 247, 248, 248, 253, 253, 269, 269, 290, 290, 299, 299, 300, 300, 304, 304, 318, 318, 321, 321, 324, 324, 342, 342, 346, 346, 353, 353, 362, 362, 367, 367, 381, 381, 391, 391, 391, 391, 391, 391, 415, 415, 423, 423, 432, 432, 438, 438, 439, 439, 450, 450, 467, 467, 487, 487, 498, 498, 518, 518]}}, "density_of_states": {"bin_width_cm-1": 40, "percent_of_modes": [0, 0, 1, 2, 5, 10, 11, 15, 13, 12, 13, 10, 8, 0]}, "mean_frequency_cm-1": 338, "mean_frequency_by_element_cm-1": {"Fe": 293, "Si": 361}, "debye_temperature_of_the_mean_frequency_K": 649, "widest_gap_cm-1": 0, "zero_point_energy_meV_per_atom": 62.9, "vibrational_free_energy_meV_per_atom": {"50 K": 63, "100 K": 62, "200 K": 56, "298 K": 43, "600 K": -36, "1000 K": -196}, "vibrational_entropy_J_per_K_mol_atoms": {"50 K": 0.2, "100 K": 2.2, "200 K": 9.6, "298 K": 16.7, "600 K": 32.1, "1000 K": 44.4}, "isochoric_heat_capacity_J_per_K_mol_atoms": {"50 K": 0.8, "100 K": 5.9, "200 K": 15.6, "298 K": 19.9, "600 K": 23.5, "1000 K": 24.4}, "isochoric_specific_heat_at_298_K_J_per_g_K": 0.533, "mean_on_site_force_constant_N_per_m": {"Fe": 304, "Si": 231}, "rms_displacement_along_one_axis_at_298_K_Å": {"Fe": 0.049, "Si": 0.058}, "rms_displacement_along_one_axis_at_0_K_Å": {"Fe": 0.034, "Si": 0.043}, "rms_displacement_by_axis_at_298_K_Å": {"Fe": {"a": 0.051, "b": 0.049, "c": 0.049}, "Si": {"a": 0.058, "b": 0.058, "c": 0.058}}}, "measured": ["Measured: Debye temperature 630 K (0 K, calorimetric, heat capacity).", "Measured: Debye temperature 618 K (beta, from Mössbauer f-factor, 300-850 K, Mössbauer spectroscopy).", "Measured: heat capacity 64.2 J/(mol K) (298 K).", "Measured: heat capacity 15.8 cal/(mol K) (293 K).", "Measured: heat capacity 65.7 J/(mol K) (298 K).", "Measured: standard entropy 13.26 cal/(mol K) (β-lebauite, 298 K).", "Measured: standard entropy 13.3 cal/(mol K) (β-lebeauite, 298 K)."], "structure": {"cell": {"a": 9.815, "b": 7.704, "c": 7.755}, "sites": [["Fe", "8d", 0.2168, 0, 0], ["Fe", "8f", 0, 0.1932, 0.1878], ["Si", "16g", 0.1267, 0.0444, 0.727], ["Si", "16g", 0.1282, 0.2265, 0.4506]], "relaxed_in": "r²SCAN", "starting_structure": "a measured one from the Crystallography Open Database"}, "ground_state": {"method": "r²SCAN", "program": "dft", "energy_above_hull_meV_per_atom": 0, "magnetic_order": "none"}, "notes_on_the_results": {"notes": ["The optical frequencies at Γ are without the shift of the longitudinal modes, which takes none above the highest.", "The zone's boundary is listed only where a wave doubles the cell. The softest mode there has 53% of its kinetic energy on Si and 47% on Fe, and moves the atoms mostly along a.", "The spectrum has no gap wider than 6 cm⁻¹."]}, "run_times": {"this_property": ["r²SCAN single point, 87 runs: from 18 s (24 atoms, 256 k-points) to 3.5 min (48 atoms, 128 k-points) on 16 vCPUs (AMD EPYC), summing to 2.5 h.", "r²SCAN DFPT permittivity and Born charges with their ground state (24 atoms, 72 k-points, further k-points of its own for the field's response): 58 s on 16 vCPUs (AMD EPYC).", "phonopy, phonon spectrum and thermal properties from given force constants (24 atoms): 5 s on 4 vCPUs (AMD EPYC).", "phonopy, phonon density of states from given force constants (24 atoms): 3 s on 4 vCPUs (AMD EPYC).", "phonopy, phonon dispersion from given force constants (24 atoms): 1 s on 4 vCPUs (AMD EPYC).", "Together these used 41 vCPU-hours."]}}